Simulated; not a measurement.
{"formula": "In7GaO12", "space_group": "C2/c", "property": "point defect", "of": {"defect": "Cl on O's site", "site": ["O", "8f", 0.1269, 0.3665, 0.0392]}, "method": {"name": "r²SCAN supercell at one k-point, searched from several starting structures in PBEsol, relaxed in VASP, given its energies by single points in our DFT code, corrected for its size, and set against HSE06's band edges", "program": "VASP 6.6.1 for the supercells' structures, with our DFT code for their energies, our DFT code for the band edges and the permittivity, and pydefect 0.10.1 for the correction", "known_error": "Twenty donors' levels were 0.15 eV from measured ones on average, but the seven deeper than 0.1 eV were 0.4 off and the worst 1.4; formation energies were 0.5 eV off for Schottky and Frenkel pairs, nearly all in halides, and a like calculation of neutral oxygen vacancies was 0.8 eV off. All those tests but the oxygen vacancies' had VASP's energies for the supercells, and not our DFT code's. The cells weren't relaxed again in our DFT code, which would usually change the energies only slightly."}, "notes": ["Charges from +1 to −1 were calculated, in a supercell of 80 atoms whose images lie 10.0 Å apart. There, at one mean-value k-point, away from Γ, VASP relaxed ten defect structures with PBEsol, and then, with r²SCAN, the best at each charge that the defect held. A relaxation stops, often at its first step in the second functional, once it is predicted to gain under 4 meV more in the first or 8 meV in the second, and that gain is counted. One that runs out of steps may have up to 50 meV left. The size correction (after Kumagai and Oba) uses a static permittivity of 10.8 to 11.0 by axis. Of three sites it is on the one that is lowest at a charge of +1, by 0.19 and 0.31 eV in PBEsol. Its other charges were started only there, and on another site its levels may differ. Of the six sites that O has, only three were calculated.", "The remaining notes are on the crystal's structure and ground state.", "The gap of an oxide of Zn, Cd, In or tetravalent Sn in r²SCAN is often half the real one."], "caution": "Some of these results are doubtful; see the notes after them.", "structure": {"cell": {"a": 14.171, "b": 10.045, "c": 10.043, "beta": 134.84}, "sites": [["In", "4a", 0, 0, 0], ["In", "4e", 0, 0.2204, 0.25], ["In", "4e", 0, 0.7093, 0.25], ["In", "8f", 0.2148, 0.2512, 0.7178], ["In", "8f", 0.2446, 0.4973, 0.5299], ["Ga", "4b", 0, 0.5, 0], ["O", "8f", 0.0841, 0.3729, 0.4545], ["O", "8f", 0.098, 0.1341, 0.7419], ["O", "8f", 0.1269, 0.3665, 0.0392], ["O", "8f", 0.1336, 0.4155, 0.7617], ["O", "8f", 0.1346, 0.1396, 0.2293], ["O", "8f", 0.1398, 0.0983, 0.5065]], "relaxed_in": "r²SCAN", "starting_structure": "an ordered model of a disordered alloy, made by putting other elements into a structure from the Materials Project or the Crystallography Open Database and relaxing it with the learned potential PET-OMat"}, "values": {"host_band_gap_eV": 2.66, "stable_charges": [1, 0], "further_charges_may_be_stable": true, "transition_levels": [{"charges": "+1/0", "above_valence_band_eV": 2.63, "below_conduction_band_eV": 0.02, "kind": "shallow donor"}], "formation_energy_with_fermi_level_at_valence_band_top_eV": {"+1": -1.22, "0": 1.42}, "formation_energy_with_fermi_level_in_mid_gap_eV": 0.11, "growth_for_these_energies": {"favours_the_defect": "most", "chemical_potentials_from_elements_at_0_K_eV": {"Cl": -1.86, "O": -3.0}, "in_equilibrium_with": ["the phases into which the crystal would decompose, in its place", "solid InGaO₃ from the Materials Project", "solid In₇Cl₉ from the Materials Project", "solid InOCl from the Materials Project"]}}, "ground_state": {"method": "r²SCAN", "program": "our DFT code", "energy_above_hull_meV_per_atom": 19, "magnetic_order": "none"}, "notes_on_the_results": {"notes": ["Aligned by the mean electrostatic potential, HSE06's valence-band top lies 0.73 eV below r²SCAN's, and its conduction-band bottom 0.22 eV above r²SCAN's, whose gap is 1.71 eV with the supercell's settings. Unless it is said below, a deep level stays put while those edges move, so its depth changes by that edge's shift.", "The formation energies and levels are from single points in our DFT code with r²SCAN, at the same k-point, on the structures that VASP relaxed: the perfect cell's and the defect's at a charge of +1. The elements' energies are our DFT code's too, as the chemical potentials are. The structures, the spins, the orbitals that decide which states count and the band masses are VASP's. So are r²SCAN's own gap and band edges above.", "The level (+1/0) is shallow: no deeper state of its electron was found by a search that began in PBEsol, and a hydrogen-like model with a calculated band mass of 0.21 free-electron masses binds it by roughly 0.024 eV.", "At a charge of +1, it has 1 Ga at 2.39 Å, 3 In at 2.41 to 2.59 Å and 4 O at 2.71 to 2.91 Å, where O had 1 Ga at 2.05 Å, 3 In at 2.16 to 2.21 Å and 3 O at 2.69 to 2.82 Å, and lies 0.3 Å off the site.", "These energies put the crystal 19 meV per atom above its competing phases of other formulas, which is within the functional's error, so it is taken as level with them, which narrows the chemical potentials' range or fixes them.", "At a charge of −1 the extra electrons spread widely from each of the search's usual starting structures that settled in PBEsol, whose conduction band lies too low. So four distorted starting structures were relaxed again at a k-point where that band lies 1.59 eV higher. None gave a settled structure with those electrons localised in the gap. A DX centre isn't ruled out.", "Cl₂ and O₂ are taken as no richer than at 1000 K and 1 bar, and all else is at 0 K. With the Fermi level less than 1.22 eV above the valence-band top its energy is below zero, so it would form until it had pushed the Fermi level back.", "Only the nearest neighbours are listed, so longer bonds may be left out. HSE06 often makes so wide a gap too narrow, by a few tenths of an eV or, in the widest, by over 2 eV, so levels may lie further from one edge or both than is given, and one just inside the true gap may be missed. The edges' error also passes into the formation energies of charged states, and of those with a shallow or localised carrier."]}, "run_times": {"this_property": ["Our DFT code, r²SCAN single point, 3 runs: from 13 s (40 atoms, 24 k-points) to 49 s (80 atoms, 1 k-point, charged cell) on 4 vCPUs, summing to 88 s.", "Our DFT code, HSE06 single point with band energies (40 atoms, 3×3×3 k-mesh, bands at 3 k-points): 5.2 min on 32 vCPUs (AMD EPYC).", "Our DFT code, r²SCAN single point with band energies (40 atoms, 32 k-points, bands at 4 k-points): 14 s on 16 vCPUs (AMD EPYC).", "Our DFT code, r²SCAN DFPT Γ-point phonons, permittivity and Born charges with their ground state (40 atoms, 3×3×3 k-mesh, further k-points of its own for the field's response): 6.8 min on 16 vCPUs (AMD EPYC).", "pydefect, finite-size charge corrections, 9 runs: 2 to 3 s each on 4 vCPUs (AMD EPYC), summing to 19 s.", "Its runs, timed or not, include those on the perfect crystal, and any on an element, but not those behind its hull of competing phases."]}}